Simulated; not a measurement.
{"material": "amorphous SiO₂/largely crystalline HfO₂ with an oxide layer of 50% Be and 50% Mg, at 10.9×10¹⁴ cations/cm²", "family": "thinner and thicker dipole layers between amorphous silica and largely crystalline hafnia", "design": {"dopant": "Be", "codopant": "Mg", "share": 50, "cations": 12}, "added_cations_1e14_per_cm2": {"Be": 5.44, "Mg": 5.44}, "method": "Learned potentials made this structure. NEP89 quenched the two films, and PET-MAD relaxed them, and then, with every mass set to 25 u, melted the middle of the stack at 5000 K, held it at 3200 K for 4.5 ps, cooled it to 1400 K in 9 ps and then to 100 K, and relaxed it. r²SCAN at 500 eV (PAW, Γ point, dipole correction) then relaxed it for up to 12 steps, towards 0.12 eV/Å. Atoms tagged 0 stayed where the potentials put them, and those tagged 2 moved as one body. The undoped stacks' and crystalline oxides' values were calculated beforehand in the DFT code, with the same PAW files. A threshold shift is the vacuum step of a blank, which is the same stack with a layer of HfO₂, less this stack's. The blank's layer has as many cations as this one. What HSE06 adds to the blank is taken from a blank with eight. No cell was tested for whether bonds still join the silica to the hafnia.", "check_against_measurements": "At this dose the method failed its check. With La, Al and Y, mean shifts from the blank were 0.37 V off, where predicting no shift gives 0.29, though the three came out in the measured order. From the stack with no layer, which wasn't the check's zero, they were 0.20 V off. The measured values were interpolated or scaled from other doses, and the other elements and quantities are unchecked at this one. No measured shift was compared for Be. Measured with Mg alone, in other stacks: −0.2 V (Ritzenthaler et al., ICICDT 2015) and −0.5 V (Sato et al., VLSI Symposium 2008), both at unknown doses.", "limits": "There is no silicon channel, gate metal or fixed charge, and the layer was put at the interface by hand. The potentials have no explicit long-range electrostatics. PET-MAD's energies favour large dipoles more than r²SCAN's do, so it probably exaggerates differences between layers. The slab's free faces can set its gap. The melt's height is fixed by an assumed volume for each oxide, which the added thickness mostly repeats.", "note": "This is one small glass. Its step scatters from glass to glass by 0.6 to 1.2 V, depending on the layer, so only the mean of many is a prediction. A state's shares are as the DFT code divides it among the atoms, and another division would give other shares.", "zero_of_the_shifts": "The blank only adds HfO₂ to HfO₂, which should shift nothing, yet its vacuum step lies 0.41 ± 0.05 V from that of the stack with no layer, for an unknown cause. So the zero of these shifts is unsure by about that much, and those from the blank were mostly more negative than the measured ones. This layer's mean shift is negative from the blank and positive from the stack with no layer, so the calculation doesn't show which way it moves a threshold.", "threshold_shift_of_all_cells_V": {"mean": -0.399, "standard_error": 0.084, "cells": 128, "mean_from_the_stack_with_no_layer": 0.011}, "r2SCAN": {"vacuum_step_hafnia_less_silica_eV": 0.466, "slab_gap_eV": 3.385, "highest_filled_state_shares": {"O": 0.95, "Si": 0.0, "Hf": 0.05, "Mg": 0.0, "Be": 0.0}, "lowest_empty_state_shares": {"O": 0.61, "Si": 0.37, "Hf": 0.0, "Mg": 0.02, "Be": 0.01}, "threshold_shift_V": -2.209, "largest_force_left_eV_per_angstrom": 0.674, "dopants": {"Be": {"effective_coordination_number": 3.24, "oxygen_bond_angstrom": 1.588, "share_of_its_oxygens_on_Si": 0.5, "share_of_its_oxygens_on_Hf": 0.44}, "Mg": {"effective_coordination_number": 4.32, "oxygen_bond_angstrom": 2.007, "share_of_its_oxygens_on_Si": 0.52, "share_of_its_oxygens_on_Hf": 0.43}}, "Si_O_Si_bridges": 39, "oxygens_on_one_Si": 16, "O_O_bonds": 0}, "structure_from_the_learned_potentials": {"cell_angstrom": [10.5, 10.5, 28.0], "elements": "O O O O Si O O Si Si Si O O Si O O O O Si Si O O O O O Si Si O Si O O O O O Si Si Si O Si Si Si Si O O O O O O Si O O O O O O O O O O Si Si Si O O Si O O Si O O O Si O O O O O Hf O O Hf O O O O Hf O O O O O O O Hf O Hf O Hf O O Hf O O Hf Hf Hf Hf O Hf Hf O O Hf O O Hf O O O O O O Hf Hf O Hf O O O O O Hf Hf Hf O O Hf O Hf O O Hf O O O O Mg Be Mg O Mg Be O Be Be O Be O O O Mg Be O Mg O O Mg O O", "tags": "101101000001100010010001011001010111111110001101100101011110111010010001211112222122122111112211122211121112211212122121211121121212222212211222111111111111111111111111", "positions_angstrom": [[0.906, 5.764, 10.53], [8.428, 9.501, 7.204], [1.525, 2.627, 9.189], [1.133, 4.99, 13.874], [6.46, 1.243, 5.728], [8.449, 8.423, 12.017], [7.334, 5.438, 5.445], [0.918, 10.482, 6.242], [5.293, 10.36, 7.972], [8.407, 6.592, 5.903], [3.147, 2.494, 5.811], [7.748, 3.215, 13.128], [7.148, 8.197, 11.097], [2.041, 4.934, 5.781], [6.105, 4.55, 7.694], [6.341, 0.931, 7.32], [4.942, 10.344, 9.552], [0.314, 2.493, 8.055], [7.405, 8.448, 7.9], [1.518, 9.751, 9.922], [0.814, 1.424, 6.964], [8.409, 8.034, 5.073], [5.873, 8.886, 7.511], [4.847, 5.382, 9.725], [0.693, 5.272, 6.649], [4.806, 10.175, 11.177], [5.015, 1.193, 11.714], [3.574, 0.929, 5.856], [9.287, 2.164, 8.448], [4.493, 2.723, 9.64], [3.861, 0.274, 7.332], [3.35, 9.543, 11.706], [2.281, 0.068, 5.344], [0.24, 9.506, 8.974], [0.418, 6.497, 14.099], [0.769, 3.454, 14.405], [5.691, 4.29, 11.847], [0.62, 6.619, 9.308], [8.715, 1.427, 9.793], [6.319, 3.985, 13.336], [1.847, 10.286, 11.417], [7.872, 6.982, 7.395], [10.147, 10.115, 5.293], [5.003, 0.852, 5.058], [5.943, 9.162, 11.641], [10.269, 7.951, 9.275], [0.218, 3.897, 7.314], [8.952, 2.183, 12.66], [2.44, 1.31, 11.213], [9.927, 5.966, 5.878], [1.153, 6.205, 7.876], [6.513, 6.711, 11.279], [7.592, 0.254, 5.067], [3.909, 6.378, 11.994], [3.555, 4.084, 7.822], [7.118, 1.496, 9.922], [2.228, 2.716, 14.41], [5.283, 2.974, 14.057], [2.702, 2.65, 10.313], [6.264, 4.364, 6.063], [5.197, 5.747, 11.274], [9.549, 10.47, 9.537], [2.823, 3.724, 11.476], [4.898, 4.13, 8.735], [9.318, 2.244, 11.05], [6.743, 2.852, 5.613], [3.355, 4.049, 6.196], [9.44, 9.023, 14.101], [0.94, 9.397, 7.446], [4.732, 4.597, 5.507], [8.635, 9.6, 5.595], [7.449, 8.475, 9.515], [4.74, 9.504, 21.127], [8.6, 9.45, 17.126], [1.072, 0.864, 18.433], [6.062, 4.313, 19.143], [9.929, 4.235, 17.616], [7.509, 0.758, 22.886], [2.211, 9.502, 20.921], [0.969, 2.504, 22.509], [7.508, 7.76, 22.898], [1.02, 7.878, 19.062], [7.508, 4.253, 22.893], [5.065, 4.258, 22.935], [4.332, 9.567, 15.514], [5.065, 7.752, 22.938], [4.744, 2.506, 21.122], [8.682, 7.702, 19.184], [8.752, 0.594, 19.278], [8.806, 6.05, 17.117], [3.377, 4.294, 19.264], [9.332, 6.312, 13.836], [6.214, 2.505, 22.515], [9.987, 9.504, 21.13], [4.839, 4.4, 17.574], [4.718, 7.85, 14.419], [7.18, 2.449, 18.727], [5.067, 0.757, 22.938], [7.46, 6.013, 20.938], [6.212, 9.504, 22.519], [3.173, 3.073, 17.01], [3.472, 7.815, 19.373], [9.863, 0.646, 17.427], [0.963, 6.005, 22.511], [2.354, 2.444, 18.798], [2.263, 9.554, 18.707], [0.766, 3.59, 18.839], [3.626, 7.754, 21.406], [6.208, 6.005, 22.519], [8.799, 2.409, 17.423], [6.179, 10.352, 15.477], [8.873, 7.756, 21.42], [6.033, 2.814, 17.07], [7.458, 9.506, 20.933], [7.291, 6.034, 18.672], [4.742, 6.006, 21.119], [10.321, 4.258, 22.94], [6.259, 0.66, 18.699], [2.262, 7.758, 22.885], [3.751, 9.026, 17.327], [9.989, 6.008, 21.125], [2.295, 6.118, 18.85], [7.287, 9.519, 18.825], [3.389, 0.711, 19.314], [3.628, 4.256, 21.403], [6.074, 7.851, 18.508], [2.627, 9.425, 14.398], [2.215, 2.507, 20.921], [6.349, 5.595, 16.915], [2.262, 4.252, 22.878], [0.737, 9.482, 14.927], [3.63, 0.755, 21.404], [8.876, 4.257, 21.418], [10.322, 0.756, 22.938], [9.991, 2.508, 21.126], [0.967, 9.502, 22.51], [3.836, 6.25, 17.551], [8.879, 0.756, 21.415], [2.262, 0.752, 22.874], [7.324, 7.7, 14.561], [10.177, 7.628, 17.596], [2.212, 6.011, 20.925], [10.32, 7.753, 22.942], [7.464, 2.51, 20.932], [0.071, 3.674, 15.815], [5.699, 1.719, 15.54], [5.974, 7.024, 14.256], [7.83, 9.493, 15.199], [3.854, 1.038, 15.492], [7.793, 5.948, 15.421], [8.6, 7.712, 13.558], [0.654, 10.101, 12.456], [5.729, 1.847, 10.462], [3.0, 2.257, 15.698], [0.797, 9.328, 17.049], [4.485, 7.704, 18.111], [6.387, 5.418, 14.093], [8.579, 0.652, 12.936], [1.39, 7.241, 13.032], [3.249, 7.942, 13.13], [9.383, 9.834, 12.72], [0.747, 5.867, 17.638], [3.687, 2.428, 12.992], [10.314, 2.749, 13.326], [0.507, 7.381, 15.493], [2.089, 5.498, 12.059], [10.447, 0.7, 15.525], [8.583, 4.367, 19.205]]}, "structure_after_r2SCAN": {"cell_angstrom": [10.5, 10.5, 28.0], "elements": "O O O O Si O O Si Si Si O O Si O O O O Si Si O O O O O Si Si O Si O O O O O Si Si Si O Si Si Si Si O O O O O O Si O O O O O O O O O O Si Si Si O O Si O O Si O O O Si O O O O O Hf O O Hf O O O O Hf O O O O O O O Hf O Hf O Hf O O Hf O O Hf Hf Hf Hf O Hf Hf O O Hf O O Hf O O O O O O Hf Hf O Hf O O O O O Hf Hf Hf O O Hf O Hf O O Hf O O O O Mg Be Mg O Mg Be O Be Be O Be O O O Mg Be O Mg O O Mg O O", "tags": "101101000001100010010001011001010111111110001101100101011110111010010001211112222122122111112211122211121112211212122121211121121212222212211222111111111111111111111111", "positions_angstrom": [[1.228, 5.849, 10.526], [8.428, 9.501, 7.204], [1.553, 2.647, 9.172], [1.75, 4.94, 13.748], [6.46, 1.243, 5.728], [8.689, 8.093, 11.953], [7.334, 5.438, 5.445], [0.918, 10.482, 6.242], [5.293, 10.36, 7.972], [8.407, 6.592, 5.903], [3.147, 2.494, 5.811], [8.373, 3.319, 13.079], [7.392, 8.111, 11.066], [2.041, 4.934, 5.781], [6.105, 4.55, 7.694], [6.341, 0.931, 7.32], [5.108, 10.335, 9.552], [0.314, 2.493, 8.055], [7.405, 8.448, 7.9], [1.63, 9.357, 9.949], [0.814, 1.424, 6.964], [8.409, 8.034, 5.073], [5.873, 8.886, 7.511], [4.854, 5.31, 9.786], [0.693, 5.272, 6.649], [5.092, 10.12, 11.166], [5.228, 1.15, 11.697], [3.574, 0.929, 5.856], [9.287, 2.164, 8.448], [4.642, 2.665, 9.541], [3.861, 0.274, 7.332], [3.677, 9.384, 11.606], [2.281, 0.068, 5.344], [0.327, 9.401, 8.999], [0.981, 6.405, 13.993], [1.373, 3.405, 14.26], [6.174, 4.182, 11.74], [0.733, 6.643, 9.336], [8.873, 1.388, 9.816], [6.897, 3.993, 13.23], [2.204, 10.095, 11.263], [7.872, 6.982, 7.395], [10.147, 10.115, 5.293], [5.003, 0.852, 5.058], [6.264, 9.162, 11.648], [10.259, 7.874, 9.229], [0.218, 3.897, 7.314], [9.514, 2.248, 12.615], [2.728, 1.014, 10.712], [9.927, 5.966, 5.878], [1.153, 6.205, 7.876], [6.691, 6.653, 11.055], [7.592, 0.254, 5.067], [4.287, 6.136, 12.134], [3.555, 4.084, 7.822], [7.294, 1.434, 10.007], [2.819, 2.679, 14.411], [5.933, 2.971, 14.006], [2.817, 2.516, 10.211], [6.264, 4.364, 6.063], [5.501, 5.606, 11.255], [9.753, 10.466, 9.554], [3.034, 3.481, 11.448], [4.898, 4.13, 8.735], [9.614, 2.212, 10.982], [6.743, 2.852, 5.613], [3.355, 4.049, 6.196], [10.072, 8.955, 13.98], [0.94, 9.397, 7.446], [4.732, 4.597, 5.507], [8.635, 9.6, 5.595], [7.57, 8.53, 9.492], [5.778, 9.256, 21.027], [9.494, 9.27, 17.051], [2.104, 0.559, 18.329], [7.005, 4.089, 19.045], [10.81, 4.004, 17.508], [8.547, 0.51, 22.787], [3.25, 9.254, 20.821], [2.007, 2.256, 22.409], [8.547, 7.512, 22.799], [2.035, 7.628, 18.965], [8.547, 4.005, 22.793], [6.104, 4.01, 22.836], [5.099, 9.464, 15.35], [6.104, 7.504, 22.838], [5.783, 2.258, 21.022], [9.658, 7.47, 19.116], [9.787, 0.297, 19.207], [9.696, 5.854, 17.054], [4.325, 4.052, 19.142], [9.918, 6.214, 13.699], [7.252, 2.257, 22.416], [11.026, 9.256, 21.03], [5.779, 4.158, 17.469], [5.434, 7.795, 14.247], [8.115, 2.241, 18.637], [6.105, 0.509, 22.838], [8.498, 5.765, 20.838], [7.251, 9.256, 22.419], [4.12, 2.795, 16.888], [4.502, 7.58, 19.257], [10.824, 0.423, 17.407], [2.002, 5.757, 22.412], [3.349, 2.171, 18.708], [3.257, 9.313, 18.627], [1.675, 3.135, 18.536], [4.664, 7.506, 21.307], [7.247, 5.757, 22.419], [9.709, 2.154, 17.362], [6.923, 10.244, 15.38], [9.911, 7.508, 21.32], [6.939, 2.557, 16.977], [8.497, 9.258, 20.834], [8.231, 5.809, 18.586], [5.781, 5.759, 21.019], [11.36, 4.01, 22.84], [7.258, 0.44, 18.669], [3.3, 7.51, 22.785], [4.69, 8.827, 17.179], [11.027, 5.76, 21.026], [3.29, 5.911, 18.75], [8.259, 9.289, 18.762], [4.41, 0.453, 19.207], [4.667, 4.008, 21.304], [7.05, 7.616, 18.378], [3.306, 9.252, 14.367], [3.254, 2.259, 20.821], [7.284, 5.323, 16.809], [3.301, 4.004, 22.778], [1.446, 9.236, 14.894], [4.669, 0.507, 21.304], [9.915, 4.009, 21.319], [11.36, 0.508, 22.838], [11.03, 2.26, 21.026], [2.006, 9.254, 22.411], [4.794, 6.032, 17.409], [9.918, 0.508, 21.316], [3.3, 0.505, 22.775], [8.024, 7.586, 14.642], [11.103, 7.365, 17.566], [3.251, 5.763, 20.825], [11.358, 7.505, 22.843], [8.503, 2.262, 20.832], [0.528, 3.645, 15.569], [6.46, 1.615, 15.375], [6.692, 6.96, 14.23], [8.574, 9.338, 15.261], [4.586, 0.958, 15.049], [8.589, 5.795, 15.325], [9.146, 7.645, 13.437], [1.197, 10.18, 12.462], [5.892, 1.85, 10.428], [3.723, 2.105, 15.572], [1.662, 9.075, 16.97], [5.462, 7.489, 17.968], [7.006, 5.425, 13.941], [9.185, 0.754, 13.08], [1.898, 7.269, 12.983], [3.812, 7.775, 13.127], [10.185, 10.129, 12.987], [1.681, 5.592, 17.603], [4.286, 2.282, 13.094], [10.983, 2.754, 13.079], [1.114, 7.165, 15.439], [2.488, 5.372, 11.922], [11.292, 0.506, 15.453], [9.547, 4.136, 19.112]]}, "run_times": ["melt and quench of 2 cells with the learned potential PET-MAD, 64 runs (168 atoms): 2,767 to 6,503 s each on 4 vCPUs (AMD EPYC, Intel Xeon).", "r²SCAN relaxation, 128 runs (168 atoms): 121 to 727 s each on 16 vCPUs (AMD EPYC, Intel Xeon).", "HSE06 single point, 4 runs (168 atoms): 395 to 955 s each on 16 vCPUs (AMD EPYC, Intel Xeon)."]}